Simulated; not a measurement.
{"material": "amorphous Al₀.₉La₀.₁O₁.₅ on GaN", "family": "amorphous insulators on GaN and silicon carbide", "design": {"channel": "GaN", "host": "Al", "guest": "La", "share": 0.1, "nitrogen": 0}, "what": "one cell of amorphous Al₀.₉La₀.₁O₁.₅", "formula": "Al43La5O72", "method": "Quenched from the melt with the learned potential PET-MAD, which also gave the vibrations, and relaxed with its cell in r²SCAN (our DFT code). The gap with vibrations is from one snapshot, so its difference from the gap at rest is noisy. A gap is at Γ. It passes over one filled level for every 20 anions, and up to as many empty ones that are spread over fewer than ten atoms. Our DFT code is version 0.2.0, and VASP is version 6.6.1, in our patched build r10. PET-MAD gives forces in two ways, as the gradient of its energy and by a quicker direct prediction, which needn't agree with it. This cell was quenched with the gradient, and the glasses in the method's own check against measurements with the direct forces. The optical permittivity is from r²SCAN in VASP.", "check_against_measurements": {"summary": "Barriers for holes were compared with 18 photoemission values from three groups, mostly of simple oxides on GaN. A change of insulator within one group's values was 0.63 eV off, against 1.03 eV for predicting no change, but among the metal oxides alone it was hardly better than predicting no change. Barriers for electrons failed the same check (1.6 eV off, no better than no change), and oxynitrides, the interface's own dipole and the other properties are unchecked.", "properties": {"barrier for holes": {"bar": "missed, with an error in a change of 0.63 eV, where 0.5 was allowed and predicting no change gives 1.03", "least_change_taken_as_resolved": "0.65 eV"}}, "failed": {"barrier for electrons": "an error in a change of 1.63 eV, against a bar of 0.50 and 1.60 for predicting no change"}}, "known_limit": "Against 12 measured cases on GaN and SiC, ten of this method's conduction edges were within about 0.8 eV, as often high as low. MgO's was about 3 eV too low, and that of an oxide of Al and Ti 1.5 eV too high. So a change in the barrier for electrons between insulators was no better than predicting none.", "caveats": ["By our own rule, a cell is partly crystallised if its cations' strongest Bragg peak is over half a perfect crystal's. Glassy ones have 0.15 to 0.4 of it, and some lie between.", "The hybrid's gaps of these glasses can miss those of real films by about 2 eV either way. Silica's is 9.9 eV against a measured 8.9 (Afanas'ev and Stesmans, 2000), and MgO's barriers on GaN are 2.3 eV for holes and 0.1 for electrons, against a measured 1.2 and 2.8 (Supardan and colleagues, 2019)."], "quench_ps": 13.8, "partly_crystallised": false, "density_g_cm3": 3.311, "optical_permittivity_zz": 2.749, "gap_ev": {"r2scan": 4.46, "hse06": 5.512, "dielectric_dependent_pbe0": 7.359, "dielectric_dependent_pbe0_with_vibrations": 7.039}, "cations": {"Al": {"anions_around": 4.442, "median_bond_angstrom": 1.802}, "La": {"anions_around": 6.8, "median_bond_angstrom": 2.524}}, "largest_force_left_ev_angstrom": 0.025, "structure_from_learned_potential": {"lattice_angstrom": [[11.439, 0.0, 0.0], [0.0, 11.439, 0.0], [0.0, 0.0, 11.439]], "sites_fractional": [["O", 0.3164, 0.0009, 0.5332], ["O", 0.2778, 0.2222, 0.3811], ["O", 0.3124, 0.7701, 0.4378], ["O", 0.1547, 0.8714, 0.9061], ["O", 0.6721, 0.5424, 0.2608], ["Al", 0.9951, 0.9793, 0.4645], ["Al", 0.4814, 0.1969, 0.647], ["O", 0.6941, 0.8107, 0.9334], ["O", 0.5214, 0.7243, 0.2856], ["La", 0.0819, 0.7999, 0.1976], ["O", 0.5747, 0.2782, 0.5515], ["O", 0.7661, 0.8826, 0.7038], ["Al", 0.8785, 0.6396, 0.4632], ["O", 0.0884, 0.2088, 0.2282], ["Al", 0.6978, 0.3459, 0.969], ["O", 0.7124, 0.4241, 0.8137], ["Al", 0.6546, 0.6447, 0.6015], ["O", 0.121, 0.4128, 0.6057], ["O", 0.1399, 0.4216, 0.3786], ["Al", 0.3316, 0.7269, 0.9934], ["Al", 0.1402, 0.3095, 0.7142], ["La", 0.8611, 0.1958, 0.2346], ["Al", 0.6753, 0.6964, 0.2996], ["Al", 0.8048, 0.0157, 0.6261], ["Al", 0.386, 0.1093, 0.2983], ["O", 0.7255, 0.3231, 0.3813], ["O", 0.759, 0.656, 0.7177], ["O", 0.2573, 0.0029, 0.2922], ["Al", 0.137, 0.7493, 0.8019], ["O", 0.5504, 0.2702, 0.766], ["La", 0.3009, 0.9962, 0.0303], ["O", 0.5913, 0.5017, 0.6252], ["O", 0.9972, 0.2592, 0.7493], ["Al", 0.7377, 0.9497, 0.846], ["O", 0.7245, 0.6671, 0.4617], ["Al", 0.8631, 0.3353, 0.7661], ["La", 0.4024, 0.8827, 0.6907], ["O", 0.7082, 0.0991, 0.3158], ["O", 0.272, 0.8016, 0.1138], ["O", 0.5924, 0.2331, 0.9957], ["Al", 0.8693, 0.7689, 0.698], ["Al", 0.5348, 0.1448, 0.8641], ["Al", 0.4611, 0.5672, 0.6819], ["Al", 0.7369, 0.9731, 0.4008], ["O", 0.518, 0.9116, 0.1117], ["Al", 0.7989, 0.552, 0.8242], ["O", 0.245, 0.6592, 0.8871], ["O", 0.6119, 0.483, 0.0077], ["O", 0.9481, 0.6934, 0.5904], ["O", 0.1137, 0.013, 0.1221], ["Al", 0.7217, 0.549, 0.1017], ["O", 0.1428, 0.6108, 0.4907], ["Al", 0.8488, 0.3554, 0.4848], ["Al", 0.9993, 0.904, 0.922], ["Al", 0.1083, 0.2706, 0.3718], ["O", 0.9521, 0.2782, 0.4049], ["O", 0.458, 0.9667, 0.3431], ["O", 0.9623, 0.0407, 0.6102], ["O", 0.4121, 0.6133, 0.0606], ["O", 0.9535, 0.6441, 0.3315], ["Al", 0.3229, 0.9169, 0.4046], ["Al", 0.2537, 0.5365, 0.7879], ["O", 0.8485, 0.971, 0.9515], ["Al", 0.1801, 0.7607, 0.5231], ["O", 0.114, 0.5999, 0.7402], ["O", 0.7583, 0.3821, 0.1275], ["O", 0.8493, 0.9185, 0.4871], ["O", 0.7898, 0.3193, 0.6257], ["O", 0.6914, 0.0671, 0.5273], ["O", 0.487, 0.0612, 0.7094], ["Al", 0.0834, 0.562, 0.3503], ["O", 0.9202, 0.4819, 0.7572], ["O", 0.1101, 0.1138, 0.4422], ["O", 0.9753, 0.7954, 0.8038], ["Al", 0.0804, 0.1585, 0.0773], ["Al", 0.0138, 0.5398, 0.6384], ["O", 0.3657, 0.4517, 0.4323], ["O", 0.9548, 0.7993, 0.0405], ["Al", 0.234, 0.4821, 0.5164], ["O", 0.5195, 0.7084, 0.6439], ["O", 0.7426, 0.7015, 0.1508], ["O", 0.1731, 0.1614, 0.6715], ["O", 0.1861, 0.2081, 0.9903], ["O", 0.0198, 0.0552, 0.8609], ["Al", 0.8098, 0.7514, 0.0215], ["Al", 0.4639, 0.5007, 0.9728], ["O", 0.0976, 0.8647, 0.4459], ["Al", 0.1138, 0.0597, 0.2802], ["Al", 0.5587, 0.876, 0.973], ["Al", 0.6382, 0.1873, 0.434], ["Al", 0.4781, 0.2684, 0.1], ["O", 0.908, 0.4946, 0.5127], ["O", 0.3853, 0.1529, 0.9004], ["O", 0.4925, 0.1919, 0.3782], ["Al", 0.4028, 0.3036, 0.4412], ["Al", 0.6596, 0.3934, 0.2565], ["O", 0.6837, 0.8593, 0.316], ["O", 0.391, 0.3675, 0.0111], ["Al", 0.8794, 0.1213, 0.9109], ["O", 0.2116, 0.8006, 0.6701], ["O", 0.8112, 0.5979, 0.9703], ["O", 0.5994, 0.0055, 0.8962], ["O", 0.3526, 0.2466, 0.5814], ["O", 0.7919, 0.086, 0.7699], ["Al", 0.2988, 0.2787, 0.9237], ["Al", 0.2437, 0.1357, 0.5312], ["O", 0.4227, 0.8304, 0.9111], ["O", 0.5204, 0.3564, 0.2171], ["O", 0.9334, 0.1663, 0.0527], ["Al", 0.5403, 0.875, 0.2545], ["O", 0.3177, 0.5383, 0.6403], ["O", 0.9697, 0.0086, 0.3085], ["Al", 0.6429, 0.361, 0.675], ["Al", 0.0366, 0.1094, 0.7216], ["La", 0.3685, 0.6013, 0.2667], ["O", 0.2338, 0.3767, 0.8176], ["O", 0.1702, 0.6217, 0.2417], ["O", 0.4263, 0.5305, 0.8269], ["O", 0.818, 0.2681, 0.9007], ["O", 0.3984, 0.1483, 0.1518]]}, "structure_after_r2scan": {"lattice_angstrom": [[11.787, 0.167, 0.02], [0.167, 11.437, -0.077], [0.02, -0.077, 11.189]], "sites_fractional": [["O", 0.3088, 0.0069, 0.5353], ["O", 0.3016, 0.217, 0.3768], ["O", 0.3162, 0.7763, 0.4504], ["O", 0.1301, 0.853, 0.9345], ["O", 0.6704, 0.5376, 0.2658], ["Al", 0.9868, 0.9616, 0.4588], ["Al", 0.4842, 0.1966, 0.6453], ["O", 0.6976, 0.8149, 0.9338], ["O", 0.5192, 0.7207, 0.2915], ["La", 0.0953, 0.8068, 0.1649], ["O", 0.5744, 0.2791, 0.55], ["O", 0.7703, 0.8841, 0.7026], ["Al", 0.8762, 0.6303, 0.4631], ["O", 0.0875, 0.2194, 0.2245], ["Al", 0.6947, 0.3428, 0.9687], ["O", 0.7111, 0.4232, 0.8126], ["Al", 0.6505, 0.6417, 0.6044], ["O", 0.12, 0.4156, 0.608], ["O", 0.1389, 0.4271, 0.3763], ["Al", 0.3439, 0.7281, 0.9893], ["Al", 0.1355, 0.3118, 0.72], ["La", 0.8625, 0.1898, 0.2264], ["Al", 0.6695, 0.692, 0.3066], ["Al", 0.8091, 0.0155, 0.6242], ["Al", 0.3941, 0.1087, 0.3027], ["O", 0.723, 0.3186, 0.3817], ["O", 0.7549, 0.6556, 0.7193], ["O", 0.2592, 0.007, 0.2909], ["Al", 0.1316, 0.7462, 0.8098], ["O", 0.5548, 0.267, 0.7671], ["La", 0.3093, 0.003, 0.0392], ["O", 0.5896, 0.5, 0.625], ["O", 0.9952, 0.2586, 0.7478], ["Al", 0.7389, 0.955, 0.8473], ["O", 0.7245, 0.6631, 0.4649], ["Al", 0.8605, 0.3339, 0.7656], ["La", 0.3985, 0.8844, 0.683], ["O", 0.7165, 0.0942, 0.31], ["O", 0.2877, 0.8076, 0.112], ["O", 0.5925, 0.2327, 0.9975], ["Al", 0.8649, 0.7639, 0.6988], ["Al", 0.5357, 0.1445, 0.8648], ["Al", 0.4574, 0.5649, 0.6785], ["Al", 0.736, 0.9689, 0.3983], ["O", 0.5192, 0.9093, 0.1124], ["Al", 0.7928, 0.5496, 0.8257], ["O", 0.2529, 0.664, 0.8849], ["O", 0.6088, 0.481, 0.0084], ["O", 0.9453, 0.6846, 0.5924], ["O", 0.1221, 0.0215, 0.123], ["Al", 0.7152, 0.5455, 0.1047], ["O", 0.1507, 0.6161, 0.4872], ["Al", 0.8406, 0.3558, 0.4835], ["Al", 0.9838, 0.9009, 0.9208], ["Al", 0.0892, 0.2855, 0.3702], ["O", 0.9415, 0.2863, 0.3946], ["O", 0.4533, 0.9629, 0.3475], ["O", 0.9609, 0.044, 0.5971], ["O", 0.415, 0.612, 0.0615], ["O", 0.9528, 0.6343, 0.3319], ["Al", 0.319, 0.9201, 0.405], ["Al", 0.2535, 0.5367, 0.7889], ["O", 0.8463, 0.9803, 0.9537], ["Al", 0.1833, 0.7631, 0.5278], ["O", 0.1105, 0.5967, 0.7498], ["O", 0.7523, 0.3759, 0.127], ["O", 0.8486, 0.9088, 0.4795], ["O", 0.7863, 0.315, 0.6249], ["O", 0.6979, 0.0666, 0.5261], ["O", 0.4889, 0.0591, 0.7048], ["Al", 0.0885, 0.572, 0.3456], ["O", 0.916, 0.4799, 0.7633], ["O", 0.1204, 0.1466, 0.4403], ["O", 0.9705, 0.7928, 0.8015], ["Al", 0.0865, 0.1644, 0.0736], ["Al", 0.0092, 0.5373, 0.6472], ["O", 0.3628, 0.4497, 0.43], ["O", 0.9364, 0.7998, 0.0442], ["Al", 0.2322, 0.4818, 0.5151], ["O", 0.5155, 0.7053, 0.6436], ["O", 0.7302, 0.6981, 0.1551], ["O", 0.1744, 0.1662, 0.6722], ["O", 0.1921, 0.207, 0.9854], ["O", 0.0157, 0.0449, 0.8462], ["Al", 0.801, 0.7463, 0.0281], ["Al", 0.4646, 0.4957, 0.9732], ["O", 0.1013, 0.864, 0.447], ["Al", 0.1208, 0.0728, 0.2866], ["Al", 0.5615, 0.8775, 0.9697], ["Al", 0.6443, 0.1854, 0.4319], ["Al", 0.4801, 0.2676, 0.1033], ["O", 0.9016, 0.4886, 0.5203], ["O", 0.3903, 0.154, 0.9008], ["O", 0.5056, 0.1847, 0.3763], ["Al", 0.4136, 0.3026, 0.4377], ["Al", 0.6564, 0.3895, 0.2581], ["O", 0.6745, 0.8553, 0.3228], ["O", 0.392, 0.3662, 0.0141], ["Al", 0.8842, 0.123, 0.903], ["O", 0.2051, 0.8036, 0.6798], ["O", 0.8038, 0.5932, 0.9752], ["O", 0.6019, 0.0071, 0.8964], ["O", 0.3583, 0.2522, 0.5838], ["O", 0.7926, 0.0877, 0.7673], ["Al", 0.3019, 0.2794, 0.9238], ["Al", 0.2501, 0.1504, 0.5267], ["O", 0.4287, 0.8324, 0.9065], ["O", 0.5194, 0.3576, 0.2227], ["O", 0.9454, 0.1704, 0.0426], ["Al", 0.5368, 0.8701, 0.2579], ["O", 0.3153, 0.5408, 0.6396], ["O", 0.9821, 0.0184, 0.3122], ["Al", 0.6419, 0.3586, 0.6755], ["Al", 0.0403, 0.1089, 0.7097], ["La", 0.3679, 0.6029, 0.2711], ["O", 0.2319, 0.3789, 0.8209], ["O", 0.1746, 0.6304, 0.2371], ["O", 0.4262, 0.5237, 0.8254], ["O", 0.8156, 0.2672, 0.9008], ["O", 0.4072, 0.146, 0.1521]]}, "run_times": ["r²SCAN and HSE06 on the channel's crystal in our DFT code (4 atoms): 11 s on 16 vCPUs (Intel Xeon).", "melt and quench of the insulator on the channel with PET-MAD, 10 runs (302 atoms): 1,543 to 2,186 s each on 16 vCPUs (AMD EPYC).", "r²SCAN relaxation of the stack in our DFT code, 10 runs (392 atoms): 462 to 1,140 s each on 16 vCPUs (AMD EPYC, Intel Xeon).", "melt, quench and vibrations of the glass with PET-MAD, on its energy's gradient, 6 runs (120 atoms): 4,517 to 4,738 s each on 4 vCPUs (AMD EPYC).", "r²SCAN relaxation of the glass in our DFT code, 6 runs (120 atoms): 116 to 325 s each on 16 vCPUs (AMD EPYC, Intel Xeon).", "levels of the glass in our DFT code, once with HSE06 and twice with dielectric-dependent PBE0, 6 runs (120 atoms): 191 to 395 s each on 16 vCPUs (AMD EPYC, Intel Xeon)."]}